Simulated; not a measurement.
{"material": "AgNb₀.₇₅Sb₀.₂₅O₃/KNbO₃ on SrTiO₃(001)", "family": "junctions of perovskite oxides", "design": {"substrate": "SrTiO3", "face": "001", "first": "AgNb0.75Sb0.25O3", "second": "KNbO3"}, "junction": "AgNb₀.₇₅Sb₀.₂₅O₃/KNbO₃ on SrTiO₃(001)", "structure": "perovskite", "substrate": "SrTiO₃", "face": "(001)", "method": {"program": "dft", "version": "0.2.0 for most permittivities and relaxations of superlattices", "settings": "PAW at 520 eV. Each layer is relaxed in r²SCAN as a strained bulk crystal. Its band edges are those of a dielectric-dependent hybrid, which is PBE0 with its share of exact exchange set once to the inverse of the layer's electronic permittivity in r²SCAN. r²SCAN adds the shifts from a finer k-mesh and from spin–orbit coupling. The potentials at the atoms of an r²SCAN superlattice line up the two layers, whose middles are held while the interfaces relax, and the barriers are the mean of its two interfaces'."}, "check_against_measurements": {"summary": "The barrier for holes was compared with five measured junctions (Schafranek et al., 2011; Treske et al., 2015; Baniecki et al., 2017; Kim et al., 2019; Hoffmann et al., 2026), which are too few for a verdict. Two of the five are photoemission values that their authors think 0.3 and 0.4 eV too small, and two more junctions were left out since laboratories disagree. Its mean error was 0.58 eV in a value, more than the measured values' mean size of 0.34 eV, and 0.43 eV in a change between two junctions, which beats predicting no change (0.73 eV) only through one of the five. Two barriers calculated as 1.1 eV were measured as 0.16 and 0.30 eV, and one calculated as −0.54 eV as 0.15 eV. HSE06, which hadn't been chosen beforehand, did better on the same five, with 0.37 eV in a value and 0.16 eV in a change. The barrier for electrons did worse than predicting no change, with a mean error of 1.2 eV on six junctions, whose values were derived from valence offsets and gaps, or from tunnelling fits that their authors call underestimates (Kim et al., 2017 and 2019; Cho et al., 2021). Alloys and the gaps are unchecked.", "properties": {"barrier for holes": {"bar": "missed, with too few cases, an error in a change of 0.43 eV, against a bar of 0.35 and 0.73 for predicting no change, and an error in a value of 0.58 eV, against a bar of 0.17", "least_change_taken_as_resolved": "0.75 eV"}}, "failed": {"barrier for electrons": "an error in a change of 0.83 eV, against a bar of 0.13 and 0.27 for predicting no change"}}, "warnings": "An alloy is one small ordered cell, the interfaces are undoped, and the atoms don't vibrate. Whether a layer could be grown, or would relax its strain, separate or take another structure, is untested. Each bulk layer keeps a centre of inversion, so a ferroelectric is calculated unpolarised. The superlattice's free planes can polarise. In five junctions with a titanate, barring their moves in the plane changed the r²SCAN line-up by up to 0.05 eV. Relaxed in the DFT code's r²SCAN, eleven alloys' lattice constants lay from 0.1% below to 0.8% above the interpolated ones, so an alloy's strains can be out by that much. Two B cations in equal amounts are in rock-salt order, whose gap may be far from a random alloy's. The layers share an AO plane at one interface and a BO₂ plane at the other, and the barriers are the mean of the two. Those planes leave no charge even where the cations' valences differ, so any electron gas is left out.", "definitions": "The barrier for electrons is the second layer's conduction edge less the first's, and that for holes is the first's valence edge less the second's. Of the four methods, the last is the result, and the only one that the check against measurements speaks of. The substrate only sets the lattice in the plane. Strain is positive under tension, against a lattice that in an alloy is interpolated linearly between calculated ones.", "barriers_from_the_first_layer_into_the_second_eV": {"r²SCAN": {"electrons": -0.14, "holes": 0.475}, "HSE06": {"electrons": -0.123, "holes": 0.338}, "dielectric-dependent hybrid": {"electrons": -0.101, "holes": 0.49}, "that hybrid with spin–orbit coupling": {"electrons": -0.137, "holes": 0.563}}, "calculated_alignment": "staggered (type II)", "layers": [{"material": "AgNb₀.₇₅Sb₀.₂₅O₃", "is_an_ordered_model_of_an_alloy": true, "strains_along_the_cell_vectors_in_the_plane_percent": [-0.41, -0.41], "principal_strains_in_the_plane_percent": [-0.41, -0.41], "strain_along_the_growth_percent": 0.22, "mean_bonds_A": {"Nb–O": 1.989, "Sb–O": 1.984}, "mean_B_O_B_angles_degrees": {"in the plane": 159.1, "across the plane": 161.2}, "electronic_permittivity_r2scan": 6.3, "share_of_exact_exchange": 0.159, "orbitals_of_the_edges_r2scan": {"valence": {"O 2p": 0.424, "Ag 4d": 0.57}, "conduction": {"Nb 4d": 0.971, "Ag 4d": 0.023}}, "gap_eV": {"r²SCAN": 1.667, "HSE06": 2.68, "dielectric-dependent hybrid": 2.64, "that hybrid with spin–orbit coupling": 2.557}, "structure_before_relaxing_A": {"symbols": ["O", "O", "O", "O", "O", "O", "O", "O", "O", "O", "O", "O", "Nb", "Nb", "Nb", "Sb", "Ag", "Ag", "Ag", "Ag"], "cell": [[5.524, 0.0, 0.0], [0.0, 5.524, 0.0], [0.0, 0.0, 7.86358]], "positions": [[1.2429, 1.5191, -0.196606], [4.0049, 1.2429, 0.196606], [1.5191, 4.2811, -0.196606], [4.2811, 4.0049, 0.196606], [0.276177, 0.0, 1.965895], [2.485823, 2.762, 1.965895], [1.5191, 1.2429, 4.128395], [4.2811, 1.5191, 3.735184], [1.2429, 4.0049, 4.128395], [4.0049, 4.2811, 3.735184], [-0.276177, 0.0, 5.897685], [3.038177, 2.762, 5.897685], [0.0, 0.0, 0.0], [2.762, 2.762, 0.0], [0.0, 0.0, 3.93179], [2.762, 2.762, 3.93179], [2.762, 0.0, 1.965895], [0.0, 2.762, 1.965895], [2.762, 0.0, 5.897685], [0.0, 2.762, 5.897685]]}, "structure_after_relaxing_A": {"symbols": ["O", "O", "O", "O", "O", "O", "O", "O", "O", "O", "O", "O", "Nb", "Nb", "Nb", "Sb", "Ag", "Ag", "Ag", "Ag"], "cell": [[5.524, 0.0, 0.0], [0.0, 5.524, 0.0], [-0.002428, 0.130893, 7.861298]], "positions": [[1.183358, 1.707488, 7.640746], [3.945773, 1.186802, 0.220686], [1.5758, 4.468091, 7.640612], [4.338214, 3.947405, 0.220552], [0.309577, 0.037678, 1.967102], [2.421971, 2.797934, 1.971889], [1.580005, 1.255586, 4.174734], [4.332573, 1.642536, 3.689177], [1.188999, 4.012357, 4.17212], [3.941568, 4.399307, 3.686564], [5.211995, 0.093215, 5.894196], [3.099601, 2.856959, 5.889409], [-0.0, -0.0, 0.0], [2.762, 2.762, -0.0], [-0.001214, 0.065447, 3.930649], [2.760786, 2.827447, 3.930649], [2.741198, 0.033481, 1.953352], [0.001114, 2.804661, 1.961879], [2.780374, 0.097412, 5.907946], [-0.003542, 2.850232, 5.899419]]}}, {"material": "KNbO₃", "is_an_ordered_model_of_an_alloy": false, "strains_along_the_cell_vectors_in_the_plane_percent": [-2.26, -2.26], "principal_strains_in_the_plane_percent": [-2.26, -2.26], "strain_along_the_growth_percent": 0.91, "mean_bonds_A": {"Nb–O": 1.974}, "mean_B_O_B_angles_degrees": {"in the plane": 179.7, "across the plane": 179.9}, "electronic_permittivity_r2scan": 5.63, "share_of_exact_exchange": 0.178, "orbitals_of_the_edges_r2scan": {"valence": {"O 2p": 0.999}, "conduction": {"Nb 4d": 1.0}}, "gap_eV": {"r²SCAN": 2.002, "HSE06": 2.894, "dielectric-dependent hybrid": 3.028, "that hybrid with spin–orbit coupling": 2.983}, "structure_before_relaxing_A": {"symbols": ["O", "O", "O", "O", "O", "O", "O", "O", "O", "O", "O", "O", "Nb", "Nb", "Nb", "Nb", "K", "K", "K", "K"], "cell": [[5.524, 0.0, 0.0], [0.0, 5.524, 0.0], [0.0, 0.0, 8.102603]], "positions": [[1.2429, 1.5191, -0.202594], [4.0049, 1.2429, 0.202594], [1.5191, 4.2811, -0.202594], [4.2811, 4.0049, 0.202594], [0.276161, 0.0, 2.025651], [2.485839, 2.762, 2.025651], [1.2429, 1.5191, 4.253895], [4.0049, 1.2429, 3.848708], [1.5191, 4.2811, 4.253895], [4.2811, 4.0049, 3.848708], [-0.276161, 0.0, 6.076952], [3.038161, 2.762, 6.076952], [0.0, 0.0, 0.0], [2.762, 2.762, 0.0], [0.0, 0.0, 4.051302], [2.762, 2.762, 4.051302], [2.762, 0.0, 2.025651], [0.0, 2.762, 2.025651], [2.762, 0.0, 6.076952], [0.0, 2.762, 6.076952]]}, "structure_after_relaxing_A": {"symbols": ["O", "O", "O", "O", "O", "O", "O", "O", "O", "O", "O", "O", "Nb", "Nb", "Nb", "Nb", "K", "K", "K", "K"], "cell": [[5.524, 0.0, 0.0], [0.0, 5.524, 0.0], [0.0, 0.0, 8.064634]], "positions": [[1.378053, 1.383935, 8.0637], [4.140053, 1.378065, 0.000934], [1.383947, 4.145935, 8.0637], [4.145947, 4.140065, 0.000934], [0.001094, 0.00026, 2.016159], [2.760906, 2.76226, 2.016159], [1.378053, 1.383935, 4.033251], [4.140053, 1.378065, 4.031383], [1.383947, 4.145935, 4.033251], [4.145947, 4.140065, 4.031383], [5.522906, -0.00026, 6.048476], [2.763094, 2.76174, 6.048476], [0.0, -0.0, 0.0], [2.762, 2.762, 0.0], [0.0, -0.0, 4.032317], [2.762, 2.762, 4.032317], [2.762119, 2.6e-05, 2.016159], [-0.000119, 2.762026, 2.016159], [2.761881, -2.6e-05, 6.048476], [0.000119, 2.761974, 6.048476]]}}], "superlattice": {"thicknesses_A": {"AgNb₀.₇₅Sb₀.₂₅O₃": 21.6, "KNbO₃": 26.2}, "atoms_held": [1, 3, 6, 8, 11, 14, 17, 20, 23, 26, 29, 31, 34, 36, 39, 42, 45, 48, 51, 53, 56, 59, 63, 66, 70, 73, 76, 79, 82, 85, 89, 92, 95, 98, 102, 105, 108, 111, 115, 118], "structure_before_relaxing_A": {"symbols": ["O", "O", "O", "O", "O", "O", "O", "O", "O", "O", "O", "O", "O", "O", "O", "O", "O", "O", "O", "O", "O", "O", "O", "O", "O", "O", "O", "O", "O", "O", "O", "O", "O", "Nb", "Nb", "Nb", "Nb", "Nb", "Nb", "Nb", "Nb", "Sb", "Sb", "Sb", "Ag", "Ag", "Ag", "Ag", "Ag", "Ag", "Ag", "Ag", "Ag", "Ag", "Ag", "O", "O", "O", "O", "O", "O", "O", "O", "O", "O", "O", "O", "O", "O", "O", "O", "O", "O", "O", "O", "O", "O", "O", "O", "O", "O", "O", "O", "O", "O", "O", "O", "O", "O", "O", "O", "O", "O", "O", "Nb", "Nb", "Nb", "Nb", "Nb", "Nb", "Nb", "Nb", "Nb", "Nb", "Nb", "Nb", "Nb", "K", "K", "K", "K", "K", "K", "K", "K", "K", "K", "K", "K", "K"], "cell": [[5.524, 0.0, 0.0], [0.0, 5.524, 0.0], [-0.006677, 0.359956, 47.82863]], "positions": [[1.179109, 1.936551, 47.608078], [1.183358, 1.707488, 7.640746], [1.18093, 1.838381, 15.502044], [3.943345, 1.317695, 8.081984], [3.940917, 1.448588, 15.943282], [1.571551, 4.697154, 47.607944], [1.5758, 4.468091, 7.640612], [1.573372, 4.598984, 15.50191], [4.335786, 4.078298, 8.08185], [4.333358, 4.209191, 15.943148], [0.309577, 0.037678, 1.967102], [0.307149, 0.168571, 9.8284], [0.304721, 0.299464, 17.689698], [2.421971, 2.797934, 1.971889], [2.419543, 2.928827, 9.833187], [2.417115, 3.05972, 17.694485], [1.580005, 1.255586, 4.174734], [1.577577, 1.386479, 12.036032], [1.575149, 1.517372, 19.89733], [4.332573, 1.642536, 3.689177], [4.330145, 1.773429, 11.550475], [4.327717, 1.904322, 19.411773], [1.188999, 4.012357, 4.17212], [1.186571, 4.14325, 12.033418], [1.184143, 4.274143, 19.894716], [3.941568, 4.399307, 3.686564], [3.93914, 4.5302, 11.547862], [3.936712, 4.661093, 19.40916], [5.211995, 0.093215, 5.894196], [5.209567, 0.224108, 13.755494], [3.099601, 2.856959, 5.889409], [3.097173, 2.987852, 13.750707], [3.094745, 3.118745, 21.612005], [-0.0, -0.0, 0.0], [5.521572, 0.130893, 7.861298], [5.519144, 0.261786, 15.722596], [2.759572, 2.892893, 7.861298], [2.757144, 3.023786, 15.722596], [5.522786, 0.065447, 3.930649], [5.520358, 0.19634, 11.791947], [5.51793, 0.327233, 19.653245], [2.760786, 2.827447, 3.930649], [2.758358, 2.95834, 11.791947], [2.75593, 3.089233, 19.653245], [2.741198, 0.033481, 1.953352], [2.73877, 0.164374, 9.81465], [2.736342, 0.295267, 17.675948], [0.001114, 2.804661, 1.961879], [-0.001314, 2.935554, 9.823177], [5.520258, 3.066447, 17.684475], [2.780374, 0.097412, 5.907946], [2.777946, 0.228305, 13.769244], [5.520458, 2.850232, 5.899419], [5.51803, 2.981125, 13.760717], [5.515602, 3.112018, 21.622015], [1.371376, 1.743891, 23.633794], [1.371376, 1.743891, 31.698428], [1.371376, 1.743891, 39.763062], [4.133376, 1.738021, 23.635662], [4.133376, 1.738021, 31.700296], [4.133376, 1.738021, 39.76493], [4.140053, 1.378065, 0.000934], [1.37727, 4.505891, 23.633794], [1.37727, 4.505891, 31.698428], [1.37727, 4.505891, 39.763062], [4.13927, 4.500021, 23.635662], [4.13927, 4.500021, 31.700296], [4.13927, 4.500021, 39.76493], [4.145947, 4.140065, 0.000934], [5.518417, 0.360216, 25.650887], [5.518417, 0.360216, 33.715521], [-0.005583, 0.360216, 41.780155], [2.754229, 3.122216, 25.650887], [2.754229, 3.122216, 33.715521], [2.754229, 3.122216, 41.780155], [1.371376, 1.743891, 27.667979], [1.371376, 1.743891, 35.732613], [1.371376, 1.743891, 43.797247], [4.133376, 1.738021, 27.666111], [4.133376, 1.738021, 35.730745], [4.133376, 1.738021, 43.795379], [1.37727, 4.505891, 27.667979], [1.37727, 4.505891, 35.732613], [1.37727, 4.505891, 43.797247], [4.13927, 4.500021, 27.666111], [4.13927, 4.500021, 35.730745], [4.13927, 4.500021, 43.795379], [5.516229, 0.359696, 21.61857], [5.516229, 0.359696, 29.683204], [5.516229, 0.359696, 37.747838], [5.516229, 0.359696, 45.812472], [2.756417, 3.121696, 29.683204], [2.756417, 3.121696, 37.747838], [2.756417, 3.121696, 45.812472], [5.517323, 0.359956, 23.634728], [5.517323, 0.359956, 31.699362], [5.517323, 0.359956, 39.763996], [2.755323, 3.121956, 23.634728], [2.755323, 3.121956, 31.699362], [2.755323, 3.121956, 39.763996], [2.762, 2.762, -0.0], [5.517323, 0.359956, 27.667045], [5.517323, 0.359956, 35.731679], [5.517323, 0.359956, 43.796313], [2.755323, 3.121956, 27.667045], [2.755323, 3.121956, 35.731679], [2.755323, 3.121956, 43.796313], [2.755442, 0.359982, 25.650887], [2.755442, 0.359982, 33.715521], [2.755442, 0.359982, 41.780155], [5.517204, 3.121982, 25.650887], [5.517204, 3.121982, 33.715521], [5.517204, 3.121982, 41.780155], [2.755204, 0.35993, 21.61857], [2.755204, 0.35993, 29.683204], [2.755204, 0.35993, 37.747838], [2.755204, 0.35993, 45.812472], [5.517442, 3.12193, 29.683204], [5.517442, 3.12193, 37.747838], [5.517442, 3.12193, 45.812472]]}, "structure_after_relaxing_A": {"symbols": ["O", "O", "O", "O", "O", "O", "O", "O", "O", "O", "O", "O", "O", "O", "O", "O", "O", "O", "O", "O", "O", "O", "O", "O", "O", "O", "O", "O", "O", "O", "O", "O", "O", "Nb", "Nb", "Nb", "Nb", "Nb", "Nb", "Nb", "Nb", "Sb", "Sb", "Sb", "Ag", "Ag", "Ag", "Ag", "Ag", "Ag", "Ag", "Ag", "Ag", "Ag", "Ag", "O", "O", "O", "O", "O", "O", "O", "O", "O", "O", "O", "O", "O", "O", "O", "O", "O", "O", "O", "O", "O", "O", "O", "O", "O", "O", "O", "O", "O", "O", "O", "O", "O", "O", "O", "O", "O", "O", "O", "Nb", "Nb", "Nb", "Nb", "Nb", "Nb", "Nb", "Nb", "Nb", "Nb", "Nb", "Nb", "Nb", "K", "K", "K", "K", "K", "K", "K", "K", "K", "K", "K", "K", "K"], "cell": [[5.524, 0.0, 0.0], [0.0, 5.524, 0.0], [-0.006677, 0.359956, 47.82863]], "positions": [[1.24839, 1.838662, 47.695907], [1.183358, 1.707488, 7.640746], [1.141537, 1.889532, 15.550608], [3.943345, 1.317695, 8.081984], [3.895681, 1.402166, 15.946661], [1.493786, 4.610832, 47.705237], [1.5758, 4.468091, 7.640612], [1.592134, 4.620733, 15.492217], [4.335786, 4.078298, 8.08185], [4.364294, 4.187199, 15.915036], [0.260625, 0.009323, 1.989327], [0.307149, 0.168571, 9.8284], [0.24898, 0.250201, 17.67641], [2.474764, 2.742202, 1.989174], [2.419543, 2.928827, 9.833187], [2.472583, 3.152951, 17.694035], [1.595095, 1.228662, 4.176438], [1.577577, 1.386479, 12.036032], [1.544896, 1.543462, 19.724405], [4.37209, 1.660576, 3.727774], [4.330145, 1.773429, 11.550475], [4.30473, 1.892797, 19.475345], [1.176134, 3.993628, 4.165796], [1.186571, 4.14325, 12.033418], [1.170786, 4.27704, 19.896005], [3.921986, 4.418862, 3.710492], [3.93914, 4.5302, 11.547862], [3.935659, 4.676537, 19.519202], [5.203911, 0.080856, 5.908033], [5.209567, 0.224108, 13.755494], [3.088072, 2.852404, 5.892801], [3.097173, 2.987852, 13.750707], [2.956402, 3.080838, 21.631789], [0.017119, 0.084147, 0.069865], [5.521572, 0.130893, 7.861298], [5.659746, 0.280066, 15.685944], [2.759572, 2.892893, 7.861298], [2.90316, 3.000396, 15.750903], [5.519724, 0.061273, 3.969101], [5.520358, 0.19634, 11.791947], [5.539742, 0.330361, 19.626261], [2.765605, 2.820633, 3.925863], [2.758358, 2.95834, 11.791947], [2.752183, 3.099436, 19.666632], [2.75946, 0.063318, 1.945334], [2.73877, 0.164374, 9.81465], [2.768149, 0.272656, 17.696818], [0.014522, 2.826362, 1.951362], [-0.001314, 2.935554, 9.823177], [5.547076, 3.06997, 17.714309], [2.770601, 0.088844, 5.911094], [2.777946, 0.228305, 13.769244], [5.517524, 2.844654, 5.902066], [5.51803, 2.981125, 13.760717], [5.502198, 3.064676, 21.673739], [1.299602, 1.827752, 23.583369], [1.371376, 1.743891, 31.698428], [1.398559, 1.716573, 39.75924], [4.091852, 1.696675, 23.741868], [4.133376, 1.738021, 31.700296], [4.119535, 1.721689, 39.769968], [3.983875, 1.182024, 0.103277], [1.431335, 4.571254, 23.606895], [1.37727, 4.505891, 31.698428], [1.365365, 4.470272, 39.757839], [4.16097, 4.490871, 23.690222], [4.13927, 4.500021, 31.700296], [4.146032, 4.469645, 39.770375], [4.317783, 3.955477, 0.112127], [5.564414, 0.35592, 25.674723], [5.518417, 0.360216, 33.715521], [0.009811, 0.35647, 41.755493], [2.724963, 3.12208, 25.636694], [2.754229, 3.122216, 33.715521], [2.738095, 3.121823, 41.795831], [1.413744, 1.722052, 27.683708], [1.371376, 1.743891, 35.732613], [1.391488, 1.722679, 43.824398], [4.171223, 1.758504, 27.658335], [4.133376, 1.738021, 35.730745], [4.125868, 1.724617, 43.765262], [1.409022, 4.5081, 27.688068], [1.37727, 4.505891, 35.732613], [1.364244, 4.481251, 43.822488], [4.163461, 4.484865, 27.657723], [4.13927, 4.500021, 35.730745], [4.149489, 4.485788, 43.767385], [5.423088, 0.411445, 21.647084], [5.517278, 0.35833, 29.69184], [5.516229, 0.359696, 37.747838], [5.44793, 0.354749, 45.794371], [2.767757, 3.118745, 29.682291], [2.756417, 3.121696, 37.747838], [2.840482, 3.120552, 45.850942], [5.517145, 0.293465, 23.606474], [5.517323, 0.359956, 31.699362], [5.516429, 0.409739, 39.811063], [2.765728, 3.050577, 23.672979], [2.755323, 3.121956, 31.699362], [2.752143, 3.168966, 39.708302], [2.769346, 2.847533, -0.049364], [5.474002, 0.348781, 27.64386], [5.517323, 0.359956, 35.731679], [5.513485, 0.418613, 43.875448], [2.708974, 3.110481, 27.698308], [2.755323, 3.121956, 35.731679], [2.760367, 3.180231, 43.717059], [2.751198, 0.335539, 25.667811], [2.755442, 0.359982, 33.715521], [2.755996, 0.382946, 41.775621], [5.510717, 3.103442, 25.656516], [5.517204, 3.121982, 33.715521], [5.517933, 3.143202, 41.776092], [2.757944, 0.315082, 21.675576], [2.750198, 0.35576, 29.68909], [2.755204, 0.35993, 37.747838], [2.751088, 0.404568, 45.792333], [5.510538, 3.118488, 29.687772], [5.517442, 3.12193, 37.747838], [5.531092, 3.16658, 45.792409]]}}, "run_times": ["r²SCAN relaxation of a strained layer in the DFT code, 4 runs (20 atoms): 18 to 88 s each on 16 vCPUs (AMD EPYC, Intel Xeon).", "r²SCAN bands and permittivity of a strained layer in the DFT code, 2 runs (20 atoms): 104 to 213 s each on 16 vCPUs (Intel Xeon).", "r²SCAN, HSE06, dielectric-dependent hybrid and spin–orbit levels of a strained layer in the DFT code, 2 runs (20 atoms): 104 to 218 s each on 16 vCPUs (AMD EPYC).", "r²SCAN relaxation of the superlattice (120 atoms): 296 s on 16 vCPUs (AMD EPYC)."]}